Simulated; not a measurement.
{"formula": "Cs2PbCrBr6", "space_group": "I4/mmm", "property": "refractive index and optical absorption", "method": {"name": "r²SCAN+U+rVV10 by independent particles, moved to HSE06's gap, without excitons, local fields, phonons or spin–orbit coupling", "program": "dft", "known_error": "In our test on PbTe, whose gap spin–orbit coupling nearly closes, this method falsely made it a solar cell of 28% efficiency."}, "notes": ["Spin–orbit coupling, which is left out, may change the gap and this spectrum.", "HSE06 can hold up moments and open a false gap in a compound that is really a metal, as many with one d electron or a mixed valence are.", "The onsets share the error of HSE06's gap. In our tests on 44 magnetic insulators of 3d metals, HSE06 missed the measured gap, mostly an edge of absorption, by 0.7 eV on average, and was usually too wide.", "The remaining notes are on the crystal's structure and ground state.", "In our tests on five chlorides and bromides, the gap in r²SCAN with a U was up to 1.5 eV too narrow.", "r²SCAN+U+rVV10 can choose the wrong magnetic order, or give one to a crystal that really has none.", "With a U, an order of the d orbitals can distort a crystal far more than it really does."], "caution": "Some of these results are doubtful; see the notes after them.", "values": {"refractive_index_at_long_wavelengths": 2.02, "electronic_permittivity": 4.09, "refractive_index_at_589_nm": 2.22, "refractive_index_at_589_nm_by_polarisation": {"across c": 2.33, "along c": 2.01}, "birefringence_at_long_wavelengths": 0.129, "birefringence_at_589_nm": 0.316, "abbe_number": null, "onset_of_direct_absorption_at_1_per_μm_eV": 1.55, "onset_above_band_gap_eV": 0.33, "onset_of_direct_absorption_at_10_per_μm_eV": 3.59, "direct_absorption_at_589_nm_per_μm": 7.1, "efficiency_of_an_ideal_solar_cell_0.5_μm_thick_by_direct_absorption_percent": 19.9}, "structure": {"cell": {"a": 7.976, "c": 10.986}, "sites": [["Cs", "4d", 0, 0.5, 0.25], ["Pb", "2a", 0, 0, 0], ["Cr", "2b", 0, 0, 0.5], ["Br", "4e", 0, 0, 0.2693], ["Br", "8h", 0.2611, 0.2611, 0]], "relaxed_in": "r²SCAN+U+rVV10 (U = 1 eV on Cr)", "starting_structure": "a calculated one from the Alexandria database"}, "ground_state": {"method": "r²SCAN+U+rVV10", "program": "dft", "energy_above_hull_meV_per_atom": 34, "magnetic_order": "antiferromagnetic", "kind_of_order_is_decided_in_this_method": false}, "notes_on_the_results": {"notes": ["Spin–orbit coupling takes much of r²SCAN+U+rVV10's gap, so this spectrum, which lacks it, may be far from the real one.", "Every transition is moved up by 1.15 eV, which makes the least direct gap 1.39 eV, as in HSE06. The band gap in HSE06 is 1.22 eV, and without phonons nothing is absorbed between the two.", "The transition across r²SCAN+U+rVV10's least direct gap is forbidden or nearly so: its Kane energy 2|p|²/m is under 0.01 eV. The first transition at that point whose mean Kane energy is 1 eV or more lies 2.25 eV higher.", "Some polarisation reaches 1 per μm at 1.49 eV, but from 2.65 to 3.44 eV none does, and only at 3.51 eV do they all. By axis, it is first reached at 1.49 eV across c and 3.45 eV along c. In between, the strongest absorption falls back to 0.00 per μm, at 2.80 eV.", "Up to 8 eV, the mean ε₂, smoothed by 0.1 eV, has peaks of 1.4 at 2.2 eV, 2.9 at 3.8 eV, 4.7 at 5.7 eV and 4.4 at 7.3 eV.", "Light of 589 nm lies above the direct gap, so the index there is the real part of a complex one, which we haven't tested and which can change fast with the wavelength. The mean index doesn't rise from 656 nm to 486, where it is 2.21 and 1.77, so it has no Abbe number.", "Sunlight (AM1.5G) offers 39.2 mA/cm² above the band gap of 1.22 eV, of which a film 500 nm thick on a mirror, with no reflection at its front, absorbs 23.9 by direct transitions. With only the radiative loss of a perfect absorber with that gap, a film's efficiency would be 19.9%. That is as uncertain as the absorption near the edge.", "The shift exceeds the gap that it corrects, so the strength of the absorption near the edge is uncertain. Where that absorption is strong, the index is uncertain too, even at long wavelengths. In a magnet one shift for all transitions is crude, and those within an ion's own shell, which colour many such crystals, are missing. With Pb, spin–orbit coupling could lower the edge by anything from almost nothing to about 1.2 eV, and no value from this spectrum is corrected for that. If p, d or f levels of Pb form a band edge, spin–orbit coupling mixes them, which can brighten a weak or forbidden transition, though not one that parity forbids, and can shrink the spread between polarisations.", "A weaker band lies below the main absorption, and the onset at 1 per μm may be either's.", "The remaining notes are on the crystal's structure and ground state.", "The crystal's relaxation began in space group Fm-3m with 10 atoms in the primitive cell, and didn't keep that symmetry.", "The magnetic order is undecided, since the lowest states are too close to rank with confidence. The spins lie 7.9 Å or more apart and hardly couple, so they would be paramagnetic at all but the lowest temperatures."]}, "run_times": {"this_property": ["HSE06 single point with band energies (20 atoms, 18 k-points, bands at 6 k-points, spin-polarised): 44 s on 32 vCPUs (Intel Xeon).", "r²SCAN+U+rVV10 single point with independent-particle optics (20 atoms, 150 k-points, 75-point k-mesh for the optics, 217 bands, k·p interpolation between the k-points, spin-polarised): 2.3 min on 16 vCPUs (Intel Xeon).", "r²SCAN+U+rVV10 single point with independent-particle optics (20 atoms, 150 k-points, 1 k-point for the optics, 37 empty bands, spin-polarised): 69 s on 16 vCPUs (Intel Xeon).", "Together these used 78 vCPU-minutes."]}}